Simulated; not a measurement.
{"formula": "SnGeSe2", "space_group": "R3m", "property": "effective masses", "method": {"name": "r²SCAN+rVV10 without spin–orbit coupling or phonons, as the bare bands' conductivity masses, averaged over each edge's carriers at 300 K", "program": "The DFT code and BoltzTraP2 26.3.1", "known_error": "Our tests don't cover masses that fail their checks, or that are from a gap under 0.1 eV."}, "caution": "Some of these results are doubtful; see the notes after them.", "structure": {"cell": {"a": 3.911, "c": 24.044}, "sites": [["Sn", "3a", 0, 0, 0], ["Ge", "3a", 0, 0, 0.1741], ["Se", "3a", 0, 0, 0.6009], ["Se", "3a", 0, 0, 0.786]], "relaxed_in": "r²SCAN+rVV10", "starting_structure": "a calculated one from the Alexandria database"}, "values": {"electron_mass_mₑ": null, "hole_mass_mₑ": null}, "ground_state": {"method": "r²SCAN+rVV10", "program": "dft", "energy_above_hull_meV_per_atom": 84, "magnetic_order": "none"}, "notes_on_the_results": {"notes": ["Carrier masses, by BoltzTraP2 on the DFT code's bands in r²SCAN+rVV10 without spin–orbit coupling, whose gap is 0.08 eV. They are averaged over the carriers in all of a band edge's valleys at 300 K, with one relaxation time. Below, k is in the reciprocal axes of the conventional cell. The figures in these notes are only a guide, and aren't given as values.", "Electrons, whose edge lies at a point near k = (0.45, 0, 0.91): 0.30 mₑ in the ab plane and 0.24 along c, with a harmonic mean of 0.28. Their density-of-states mass, with all bands and valleys, is 0.98 mₑ. At the edge's own wavevector, the next band lies 2.05 eV higher. Among the states within 0.1 eV of the edge, that vertical distance falls to about 1.40 eV.", "Holes, whose edge lies at a point near k = (0.04, 0.04, 0): 0.35 mₑ in the ab plane and 0.46 along c, with a harmonic mean of 0.38. Their density-of-states mass, with all bands and valleys, is 1.39 mₑ. At the edge's own wavevector, the next band lies 2.22 eV lower. Among the states within 0.1 eV of the edge, that vertical distance falls to about 1.95 eV.", "With a gap under 0.1 eV the masses are unsure, since a slight error in the levels could close it, or change a light mass greatly.", "The remaining notes are on the crystal's structure and ground state.", "Another structure of this formula, one from the Materials Project in space group Pmc2_1, lies 62 meV per atom below the crystal.", "In r²SCAN+rVV10, a gap as narrow as this crystal's is often half the real one, or less."]}, "run_times": {"this_property": ["r²SCAN+rVV10 single point with band energies, 7 runs (4 atoms, 256 k-points): from 10 s (bands at 2 k-points) to 28 s (bands at 320 k-points) on 4 vCPUs (Intel Xeon), summing to 2.4 min.", "BoltzTraP2, band interpolation and Boltzmann transport (4 atoms, 2 bands, 717 irreducible k-points): 44 s on 4 vCPUs (AMD EPYC).", "Together these used 13 vCPU-minutes."]}}